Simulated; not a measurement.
{"formula": "AgSbSe2", "space_group": "R-3m", "property": "plasma frequency and Fermi velocity", "method": {"name": "r²SCAN", "program": "The DFT code and BoltzTraP2 26.3.1", "known_error": "In our tests on 28 metals, its plasma frequencies missed the measured ones by 13% in the median and were mostly too high, most of all in the magnets Fe and FeSn, at 1.7 and 2.6 times the measured."}, "notes": ["The remaining notes are on the crystal's structure and ground state.", "r²SCAN puts Cu's and Ag's filled d levels too high, so such a compound's gap is typically 0.6 to 1.1 eV too narrow, and can close."], "caution": "Some of these results are doubtful; see the notes after them.", "structure": {"cell": {"a": 4.098, "c": 19.677}, "sites": [["Ag", "3a", 0, 0, 0], ["Sb", "3b", 0, 0, 0.5], ["Se", "6c", 0, 0, 0.2517]], "relaxed_in": "r²SCAN", "starting_structure": "a calculated one from the Materials Project"}, "values": {"plasma_frequency_eV": null, "rms_fermi_velocity_1e5_m_per_s": null, "resistivity_times_mean_free_path_1e-16_ohm_m2": null}, "ground_state": {"method": "r²SCAN", "program": "dft", "energy_above_hull_meV_per_atom": 31, "magnetic_order": "none"}, "notes_on_the_results": {"notes": ["BoltzTraP2 interpolated the bands from 663 irreducible k-points. The sums over the Fermi surface are at 300 K, without spin–orbit coupling. The plasma frequency is Drude's, unscreened. All electrons are taken to have one mean free path λ, which isn't calculated. Correlations that make electrons heavier are left out. The figures below failed a check, so they are only a guide, and aren't given as values.", "The plasma frequency is 0.22 eV in the ab plane and 0.16 along c, with a root mean square of 0.20. The root-mean-square velocity is 2.81 × 10⁵ m/s. On their own k-mesh, these sums have 0.005 states per eV and atom at the Fermi level.", "The resistivity times λ is 3200 × 10⁻¹⁶ Ω m² in the ab plane and 5300 along c, with a harmonic mean of 3700. A product of over 999 isn't given as a value, since it is only rough, and the k-mesh's noise can make it far too low.", "With under 0.02 states per eV and atom at the Fermi level the sums are unsure, since the k-meshes may miss or misjudge such small pockets of carriers. The valence and conduction bands overlap by next to nothing, if at all, so the number of carriers depends strongly on the temperature.", "A plasma frequency under 0.2 eV may be mostly the k-mesh's noise.", "The remaining notes are on the crystal's structure and ground state.", "The crystal lies 31 meV per atom above another structure of this formula, one built by analogy in space group C2/c."]}, "run_times": {"this_property": ["r²SCAN single point with band energies, 4 runs (4 atoms, 500 k-points): from 11 s (bands at 98 k-points) to 16 s (bands at 663 k-points) on 4 vCPUs (Intel Xeon), summing to 55 s.", "r²SCAN single point with band energies (4 atoms, 500 k-points, bands at 320 k-points): 5 s on 16 vCPUs (AMD EPYC).", "BoltzTraP2, band interpolation and Boltzmann transport, 3 runs (4 atoms, 2 bands): from 4 s (98 irreducible k-points) to 5 s (663 irreducible k-points) on 4 vCPUs (AMD EPYC), summing to 13 s.", "Together these used 5.9 vCPU-minutes."]}}